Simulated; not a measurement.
{"step": "SiH2Cl2* → SiH2Cl* + Cl*", "covered_by": "F*, 18 in the cell, or 14.5 a nm²", "face": "tetragonal WSi₂(112)", "about": "Part of a network of reactions for the thermal atomic layer deposition of WSi2 on itself. The slab was cut from the crystal at rev-vdW-DF2's lattice (a = 3.226, c = 7.858 Å), and is 8.4 Å thick, with its lowest 57% of atoms held and Si outermost. In rev-vdW-DF2 it had the lowest surface energy of 19 endings of 9 low-index faces that aren't polar, each in its smallest cell, at chemical potentials midway between those of the film's equilibria with its two neighbouring solids. In rev-vdW-DF2's tests of this slab with Cl, CO and an adatom, a finer k-mesh than the energies' moved an energy of adsorption by up to 0.005 eV (0.3%), a wider cell (where the site was the same) by 0.04 eV (2.4%), and more held layers by 0.09 eV (5.5%), where the percentages are of those energies' mean size. Its outer atoms shift off their symmetric places, in patterns that lie within 0.02 eV a cell of one another. The film is taken to be this form of the crystal, though it may grow in another, or be amorphous.", "method": "Plane-wave PAW DFT in our DFT code. rev-vdW-DF2 made the structures and vibrations, from starts that learned potentials proposed, and r²SCAN+rVV10, optB88-vdW and RPBE are single points on those structures. optB88-vdW is close kin to rev-vdW-DF2, so their agreement shows little. RPBE has no dispersion, so it binds large fragments too weakly, to the slab and to each other. A star marks what is adsorbed. Energies are electronic, with no zero-point energy unless they say so. PET-MAD ran with D3 dispersion. The slab is W24Si60, with its lowest 48 atoms held, in a cell of 1.24 nm² by 27.5 Å, with a dipole correction. Its k-mesh is 2×2 shifted for structures and 3×3 for energies, which are extrapolated from a Gaussian smearing of 0.2 eV. Each energy had a search for lower electronic states. rev-vdW-DF2's also tested for a magnet, and the other methods have spin only where it found one. In a bond or a structure the slab's atoms are marked (s) and the layer's (l), and z is from the slab's highest atom under the layer alone. Atoms count as bonded within 1.22 times the sum of their covalent radii plus 0.1 Å, and hollows of different stacking aren't told apart. Wavenumbers are with the slab held still, so by the reduced mass the stretch of a bond to one of its atoms is too low, by up to about half where that atom is much the lighter. The layer is held still too, so the stretch of a heavy atom's bond to one of its light atoms can be several times too low. The layer's copies are spectators, and whatever the equation names is added to them. Every structure has that same count, which stay whole on the slab but are arranged anew, and its energy is taken against the layer alone, as its own search arranged it, which needn't be the lowest way. What is added can squeeze the spectators into the rest of a small cell, which can cost more than on a wide face at this coverage. Only a metal atom that is added, bare or in a complex, may bond to spectators, and not if one of its ligands is their like. Any other bond to one counts as another species, and so as another step. Whether such a layer would form, or last at a process's temperature, isn't tested here. Each reactant and product is at its lowest found, in a cell of its own with the whole layer. But SiH2Cl2* was sought by landing the free molecule, so a lower form may lie behind a barrier. A path may pass through such a form, and the values still count from the given one.", "the_layer_alone_in_rev-vdW-DF2": {"copies_by_their_bonds": {"F to 1 Si": 12, "F to 1 Si and 1 W": 4, "F to 2 Si": 2}, "it_rebuilds_the_face": "It moves atoms of the slab by up to about 1.5 Å."}, "search": "The learned potential PET-MAD began 18 scans and 40 guesses with the bonds half made, tried tops in 112 further arrangements of the spectators, and refined the lowest.", "known_errors": ["Against 15 barriers of small molecules on Ru, Rh, Ir and NiAl, derived from measurements (three are those of functionals that match molecular beams, one of them RPBE), the mean absolute error was 0.41 eV (46% of the mean size) in rev-vdW-DF2, 0.50 (55%) in r²SCAN+rVV10, 0.35 (39%) in optB88-vdW and 0.16 (18%) in RPBE. On average rev-vdW-DF2 put the 7 from the gas 0.56 eV (77%) too low, the 5 splittings on the surface 0.29 eV (31%) too low and the 3 recombinations 0.28 eV (22%) too high. In rev-vdW-DF2, 29 differences between them of over 0.2 eV (0.87 on average) were 58% off, and 86% had the right sign. So rev-vdW-DF2 missed our pass mark (0.2 eV and 25%, with differences under 50% off and 85% right in sign). RPBE met it. Trends between faces are barely tested. No measured case had a halogen, a precursor or a large ligand, or was on Mo or a silicide.", "That check is of clean faces. Among spectators only two values were checked, water's binding among O on Ru and CO's barrier to burning among O on Rh (with 0.44 of a layer, against the measured 0.5), and the mean absolute error was 0.18 eV (20% of the mean size) in rev-vdW-DF2, 0.33 (37%) in r²SCAN+rVV10, 0.18 (21%) in optB88-vdW and 0.27 (30%) in RPBE. These are too few for a pass.", "A lower arrangement may exist. A fragment that is no step's reactant has seldom had such a start.", "Of 161 random states and tops on covered faces, a search twice as long from another seed found one lower by over 0.1 eV for 29 (18%), by 1.12 eV at most, and only a higher one for 25. It found one for 1 of the 2 that had none.", "In 14 random cases with no spin in the narrower cells, VASP's r²SCAN+rVV10 gave the saddles' heights over their two ends within 0.008 eV of this program's on average (1.0% of their mean size), and 0.04 eV at worst."], "outcome": "Its barrier is unknown, which doesn't show that the step is slow. DFT converged no saddle on the lowest proposed path, and gave no sound estimate of its top.", "reaction_energy_eV": {"covered": {"rev-vdW-DF2": 0.91, "r²SCAN+rVV10": 0.92, "optB88-vdW": 0.81, "RPBE": 1.66, "range": "0.85 eV, 79% of their mean size (0.11 eV without RPBE)", "signs": "agree"}, "clean": {"rev-vdW-DF2": -1.27, "r²SCAN+rVV10": -1.41, "optB88-vdW": -1.26, "RPBE": -1.24}}, "notes_on_the_results": {"doubts": ["SiH2Cl2*, with the layer, moves an atom of the slab by about 1.98 Å, so it doesn't simply lie on the face as that was cut.", "Cl*, with the layer, moves an atom of the slab by about 1.37 Å, so it doesn't simply lie on the face as that was cut.", "SiH2Cl*, with the layer, moves an atom of the slab by about 1.28 Å, so it doesn't simply lie on the face as that was cut."]}, "run_times": ["a search for a fragment's layers with the learned potential PET-MAD (113 atoms): 4,293 s on 16 vCPUs (AMD EPYC).", "anneals by molecular dynamics, and relaxations with a learned potential, and not DFT (102 atoms): 101 s on one shared H100.", "relaxations with a learned potential, and not DFT (102 atoms): 2 s on one shared H100.", "rev-vdW-DF2 relaxation of a slab in our DFT code, 4 runs (102 atoms): 96 to 160 s each on 16 vCPUs (AMD EPYC).", "rev-vdW-DF2 single point on a slab in our DFT code, with a search for lower electronic states, 3 runs (102 atoms): 28 to 283 s each on 16 vCPUs (AMD EPYC).", "a search for a fragment's poses with the learned potential PET-MAD (89 atoms): 483 s on 16 vCPUs (AMD EPYC).", "a search for a step's saddles with the learned potential PET-MAD, 2 runs (89 to 107 atoms): 1,870 to 2,986 s each on 16 vCPUs (AMD EPYC, Intel Xeon).", "a search for a fragment's poses among spectators with the learned potential PET-MAD (107 atoms): 1,395 s on 16 vCPUs (Intel Xeon).", "rev-vdW-DF2 search for a saddle and its ends in our DFT code, with the learned potential PET-MAD choosing the steps (107 atoms): 8,629 s on 16 vCPUs (Intel Xeon).", "r²SCAN+rVV10 single point on a slab in our DFT code, with a search for lower electronic states (102 atoms): 134 s on 16 vCPUs (AMD EPYC).", "optB88-vdW single point on a slab in our DFT code, with a search for lower electronic states (102 atoms): 49 s on 16 vCPUs (Intel Xeon).", "RPBE single point on a slab in our DFT code, with a search for lower electronic states (102 atoms): 51 s on 16 vCPUs (Intel Xeon).", "rev-vdW-DF2 relaxation of a held top in our DFT code, with the learned potential PET-MAD choosing the steps (107 atoms): 297 s on 16 vCPUs (Intel Xeon)."]}